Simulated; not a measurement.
{"formula": "LiW6CCl18", "space_group": "P1", "property": "Bader charges", "method": {"name": "r²SCAN+U (U = 3 eV on W), with Bader's analysis of the density", "program": "our DFT code", "known_error": "In our tests on over 100 crystals, our DFT code's and VASP's mean charges of an element differed by 0.01 e in the median, and by about 0.3 e at most, in perchlorates, where our DFT code's match a calculation with all the electrons."}, "notes": ["Sites are numbered by element in the order of the structure's list, and are given only where an element's atoms differ by 0.05 e or more.", "A Bader charge is not an oxidation state: in a salt it's usually smaller, and in an alloy it also counts how the atoms share the space.", "Our own script averages the atoms' charges, and gives any maximum of the density on a bond between two like atoms of a non-metal or metalloid to those atoms.", "The values leave out spin–orbit coupling.", "The remaining notes are on the crystal's structure and ground state.", "A non-collinear magnetic order, of which none was calculated, may be lower.", "The gap in r²SCAN+U may be too narrow, but a U on Mo or W can also open a gap in a crystal that is really a metal.", "The magnetic orders were compared without spin–orbit coupling, which is strong on W, and can change which is lowest.", "r²SCAN+U can choose the wrong magnetic order, or give one to a crystal that really has none.", "With a U, an order of the d orbitals can distort a crystal far more than it really does."], "caution": "The crystal's structure or ground state is in some doubt; see the notes after the results.", "structure": {"cell": {"a": 9.241, "b": 9.25, "c": 17.337, "alpha": 90.3, "beta": 90.19, "gamma": 119.74}, "sites": [["Li", "1a", 0, 0, 0], ["Li", "1a", 0.005, 0.9955, 0.5002], ["W", "1a", 0.1595, 0.4339, 0.8352], ["W", "1a", 0.1592, 0.4412, 0.6676], ["W", "1a", 0.2774, 0.8051, 0.8332], ["W", "1a", 0.2809, 0.8133, 0.6654], ["W", "1a", 0.4516, 0.2728, 0.3359], ["W", "1a", 0.4555, 0.2677, 0.168], ["W", "1a", 0.5286, 0.6804, 0.8344], ["W", "1a", 0.5324, 0.6963, 0.6669], ["W", "1a", 0.702, 0.1498, 0.3325], ["W", "1a", 0.7084, 0.1484, 0.1647], ["W", "1a", 0.8187, 0.523, 0.3351], ["W", "1a", 0.8298, 0.5177, 0.1676], ["C", "1a", 0.3322, 0.6473, 0.7506], ["C", "1a", 0.6682, 0.3222, 0.2506], ["Cl", "1a", 0.0086, 0.7631, 0.408], ["Cl", "1a", 0.0221, 0.7544, 0.0964], ["Cl", "1a", 0.0518, 0.7744, 0.7496], ["Cl", "1a", 0.0603, 0.5797, 0.2549], ["Cl", "1a", 0.0869, 0.5975, 0.5784], ["Cl", "1a", 0.0889, 0.596, 0.9221], ["Cl", "1a", 0.195, 0.2444, 0.7488], ["Cl", "1a", 0.2111, 0.2239, 0.41], ["Cl", "1a", 0.2139, 0.2192, 0.0943], ["Cl", "1a", 0.2275, 0.9965, 0.907], ["Cl", "1a", 0.2301, 0.0036, 0.5913], ["Cl", "1a", 0.2621, 0.0436, 0.2507], ["Cl", "1a", 0.3734, 0.4658, 0.5802], ["Cl", "1a", 0.3742, 0.4537, 0.9223], ["Cl", "1a", 0.3935, 0.4484, 0.2501], ["Cl", "1a", 0.4568, 0.0463, 0.7521], ["Cl", "1a", 0.4747, 0.0795, 0.4217], ["Cl", "1a", 0.4755, 0.0778, 0.0776], ["Cl", "1a", 0.5069, 0.872, 0.9212], ["Cl", "1a", 0.5115, 0.8848, 0.5786], ["Cl", "1a", 0.5289, 0.913, 0.2483], ["Cl", "1a", 0.5915, 0.5124, 0.7472], ["Cl", "1a", 0.6101, 0.5043, 0.4237], ["Cl", "1a", 0.6161, 0.4963, 0.0811], ["Cl", "1a", 0.7225, 0.914, 0.7542], ["Cl", "1a", 0.7503, 0.9583, 0.406], ["Cl", "1a", 0.7549, 0.9549, 0.0892], ["Cl", "1a", 0.767, 0.7251, 0.9072], ["Cl", "1a", 0.7723, 0.7473, 0.5949], ["Cl", "1a", 0.7901, 0.7129, 0.249], ["Cl", "1a", 0.8908, 0.3642, 0.4209], ["Cl", "1a", 0.9011, 0.3617, 0.0788], ["Cl", "1a", 0.9228, 0.3784, 0.7507], ["Cl", "1a", 0.9334, 0.1836, 0.251], ["Cl", "1a", 0.9661, 0.1953, 0.9092], ["Cl", "1a", 0.9658, 0.2019, 0.593]], "relaxed_in": "r²SCAN+U (U = 3 eV on W)", "starting_structure": "a calculated one from the Materials Project"}, "values": {"mean_charges_e": {"Li": 0.93, "W": 1.81, "C": -1.6, "Cl": -0.57}, "charges_of_unlike_sites_e": {"W1": 1.73, "W2": 1.82, "W3": 1.83, "W4": 1.73, "W5": 1.73, "W6": 1.82, "W7": 1.87, "W8": 1.87, "W9": 1.82, "W10": 1.73, "W11": 1.87, "W12": 1.88, "Cl1": -0.6, "Cl2": -0.59, "Cl3": -0.54, "Cl4": -0.52, "Cl5": -0.55, "Cl6": -0.55, "Cl7": -0.54, "Cl8": -0.65, "Cl9": -0.63, "Cl10": -0.62, "Cl11": -0.64, "Cl12": -0.54, "Cl13": -0.53, "Cl14": -0.54, "Cl15": -0.55, "Cl16": -0.55, "Cl17": -0.55, "Cl18": -0.55, "Cl19": -0.53, "Cl20": -0.53, "Cl21": -0.55, "Cl22": -0.53, "Cl23": -0.54, "Cl24": -0.53, "Cl25": -0.51, "Cl26": -0.62, "Cl27": -0.65, "Cl28": -0.6, "Cl29": -0.6, "Cl30": -0.51, "Cl31": -0.53, "Cl32": -0.53, "Cl33": -0.55, "Cl34": -0.54, "Cl35": -0.65, "Cl36": -0.63}, "mean_basin_volumes_Å3": {"Li": 4.2, "W": 13.0, "C": 11.3, "Cl": 28.2}}, "ground_state": {"method": "r²SCAN+U", "program": "our DFT code", "energy_above_hull_meV_per_atom": 180, "magnetic_order": "ferrimagnetic", "kind_of_order_is_decided_in_this_method": false}, "notes_on_the_results": {"notes": ["The basins leave out 7% of the cell, where the density is under 0.001 electrons per bohr³.", "The remaining notes are on the crystal's structure and ground state.", "The crystal's relaxation began in space group P6_3/m with 52 atoms in the primitive cell, and didn't keep that symmetry.", "The lowest calculated mixture of competing phases rests on the fitted energy of W, with which that metal's compounds are usually off by 0.1 eV for each of its atoms, and seldom by over 0.3. Alloys and other metal-rich compounds of W are left out in r²SCAN+U, and one of them might lower the mixture.", "The magnetic order is undecided, since the lowest states are too close to rank with confidence. Its opposed W moments are equal, as in an antiferromagnet, and it counts as ferrimagnetic only because no symmetry relates their sites.", "A U works against bonds between atoms of Mo or W, and favours moments in their place. In this crystal, atoms of Mo or W have moments, and their polyhedra share edges or faces. Not all such neighbours really bond. But if these do, their moments, their couplings and the gap may be false, and a form with shorter bonds may be more stable."]}, "run_times": {"this_property": ["Our DFT code, r²SCAN+U single point with Bader charges (52 atoms, 32 k-points, spin-polarised): 8.0 min on 16 vCPUs (AMD EPYC)."]}}